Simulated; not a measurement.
{"reaction": "NbF4(OtBu) → NbF4 + OtBu", "what": "Loss of OtBu from (tert-butoxo)tetrafluoroniobium as a radical, in the gas", "ligands": {"OtBu": "tert-butoxo"}, "about": "Each species is calculated as one uncharged molecule in vacuum, in its lowest form found, whatever its form in a real solid, liquid or vapour. Molecules are chosen to fill series, and some have never been made.", "series": ["Loss of X from NbF4X as a radical, in the gas", "Loss of OtBu from Nb(OtBu)Z4 as a radical, in the gas"], "method": {"program": "The DFT code, in Gaussian basis sets, with all electrons and scalar relativity (X2C).", "structures": "Shapes, conformers and spins were searched with the learned potential OrbMol-v2. The lowest few of each spin were then relaxed in PBE0-D3(BJ), which also gave the harmonic vibrations. That used x2c-TZVPPall on C and H, and the energies' basis on other atoms.", "energies": "Single points on those structures, each with a search for lower electronic states, in x2c-TZVPPall (quadruple zeta from K on) with added diffuse functions, and with no counterpoise correction. Open shells are unrestricted, and so is a singlet where that lowers it. Each species has the spin that is lowest in ωB97M-V, which is the main method. ωB97M(2) is a double hybrid. Its second-order term can fail badly for a partly filled d shell, above all in the first row.", "CCSD(T)": "On restricted Hartree–Fock orbitals, in x2c-TZVPPall, plus MP2's change on going to x2c-QZVPPall with added diffuse functions. Hf to Hg instead have cc-pwCVTZ-PP and cc-pwCVQZ-PP, with core potentials. The valence is correlated, with any shells just under it, and the rest is frozen. It isn't extrapolated to a complete basis.", "thermal_terms": "An ideal gas at 1 bar, of rigid rotors with PBE0-D3(BJ)'s unscaled harmonic vibrations. The entropy of modes under about 100 cm⁻¹ is damped by Grimme's formula. Only one conformer counts, so entropies and free energies of floppy molecules are rough. All the methods share these terms, and the spin–orbit shift.", "charges_and_bond_orders": "Intrinsic charges and spin populations come from the DFT code's own form of intrinsic atomic orbitals, and bond orders are Wiberg–Mayer indices in similar orbitals.", "spin_orbit_coupling": "Its shift is that of self-consistent two-component PBE0, in a triple-zeta basis with spin–orbit core potentials on heavy atoms. A light degenerate radical has its first-order lowering instead, and a free F, Cl or Br atom has its hydride's shift plus that lowering (an atom's from the DFT code's built-in PBE atom)."}, "check_against_measurements": "This reaction counts as unchecked, as the check had too few cases like it. On 30 measured transition metals' bond enthalpies (nearly all to F, Cl or methyl, and none of them to Zr or Hf), ωB97M-V is off by a mean of 18 kJ/mol (4.8%), and passes the marks that were set beforehand.", "check_of_the_search": "Of 139 random reactions that were searched again, with 2.5 times the effort and other random starts, 0 of 263 species and 2 of 32 saddles came out over 4 kJ/mol lower. The largest fall in a barrier was 41 kJ/mol (13%). The reaction enthalpies moved by a mean of 0.1 kJ/mol (0.04%). That leaves out 1 whose repeat hadn't ended.", "products_less_reactants": {"enthalpy_at_298_K_kJ_per_mol": {"ωB97M-V": 389.5, "PBE0-D3(BJ)": 383.6, "r²SCAN-D4": 397.8, "ωB97M(2)": 406.6, "CCSD(T)": 409.3}, "agreement": "The 5 values agree on its sign. They span 26 kJ/mol, or 7% of ωB97M-V's.", "its_parts_kJ_per_mol": {"ωB97M-V electronic energy": 400.5, "spin–orbit shift": -1.0, "PBE0-D3(BJ) zero-point energy": -11.1, "heating to 298 K": 1.0}, "PBE0-D3(BJ)_entropy_at_298_K_J_per_mol_K": 178, "ωB97M-V_Gibbs_energy_at_1_bar_kJ_per_mol": {"298 K": 336, "500 K": 297, "700 K": 258}, "D3(BJ)_dispersion's_part_of_PBE0's_value_kJ_per_mol": 13.5}, "the_broken_bond_in_PBE0-D3(BJ)": {"ligand": "OtBu", "distances_Å": {"Nb–O": 1.806}, "bond_order": 1.19, "relaxed_force_constant_N_per_m": 463, "ligand's_intrinsic_charge_e": -0.17, "ligand's_Bader_charge_e": -0.43, "electronic_energy_to_part_the_unrelaxed_fragments_kJ_per_mol": 493, "their_relaxation_afterwards_kJ_per_mol": {"the rest": -89, "the ligand": -9}}, "ceilings_on_the_rate": {"method": "A rough ceiling, as no path was searched: the equilibrium constant, times the rate at which the two products would rejoin if every collision of hard spheres 5 Å across did so, and at most kT/h. A barrier to rejoining, a change of spin or the need to line up makes the real rate lower, perhaps by powers of ten. It's the forward rate alone, in the high-pressure limit, so a small molecule at a reactor's pressure can be far slower, and a surface far faster. The rates aren't checked against measurements, and an error of 10 kJ/mol changes one 8-fold at 300 °C. The methods share their entropies, whose error can be tenfold too, and isn't in the spread.", "200 °C": {"log10_of_the_rate_per_s": {"ωB97M-V": -23.6, "PBE0-D3(BJ)": -23.0, "r²SCAN-D4": -24.6, "ωB97M(2)": -25.5, "CCSD(T)": -25.8}, "spread_across_methods_in_powers_of_ten": 2.8, "in_ωB97M-V": {"set_by": "the products' parting", "ΔH_kJ_per_mol": 388, "log10_of_the_prefactor_of_exp(−ΔH/RT)_per_s": 19.2}}, "300 °C": {"log10_of_the_rate_per_s": {"ωB97M-V": -16.1, "PBE0-D3(BJ)": -15.5, "r²SCAN-D4": -16.8, "ωB97M(2)": -17.6, "CCSD(T)": -17.9}, "spread_across_methods_in_powers_of_ten": 2.3, "in_ωB97M-V": {"set_by": "the products' parting", "ΔH_kJ_per_mol": 387, "log10_of_the_prefactor_of_exp(−ΔH/RT)_per_s": 19.2}}, "400 °C": {"log10_of_the_rate_per_s": {"ωB97M-V": -10.8, "PBE0-D3(BJ)": -10.3, "r²SCAN-D4": -11.4, "ωB97M(2)": -12.1, "CCSD(T)": -12.3}, "spread_across_methods_in_powers_of_ten": 2.0, "in_ωB97M-V": {"set_by": "the products' parting", "ΔH_kJ_per_mol": 386, "log10_of_the_prefactor_of_exp(−ΔH/RT)_per_s": 19.2}}}, "species": [{"species": "NbF4(OtBu)", "name": "(tert-butoxo)tetrafluoroniobium", "formula": "C4H9F4NbO", "spin": "singlet", "starts_relaxed": {"by the learned potential": 32, "by DFT, until clearly higher": 3}, "in_PBE0-D3(BJ)": {"bonds_to_the_centre": [{"ligand": "F", "count": 2, "distances_Å": {"Nb–F": 1.858}, "bond_order": 0.8, "relaxed_force_constant_N_per_m": 390, "ligand's_intrinsic_charge_e": -0.47}, {"ligand": "F", "count": 2, "distances_Å": {"Nb–F": 1.874}, "bond_order": 0.77, "relaxed_force_constant_N_per_m": 393, "ligand's_intrinsic_charge_e": -0.49}, {"ligand": "OtBu", "count": 1, "distances_Å": {"Nb–O": 1.806}, "bond_order": 1.19, "relaxed_force_constant_N_per_m": 463, "ligand's_intrinsic_charge_e": -0.17}], "angles_degrees": {"F–Nb–F": [86, 87, 135, 163], "F–Nb–O": [98, 100, 113]}, "centre's_charge_e": {"intrinsic": 2.1, "Bader": 3.05}, "dipole_moment_D": 5.04, "highest_filled_level_eV": -9.68, "orbital_gap_eV": 7.36, "zero_point_energy_kJ_per_mol": 353.9, "entropy_at_298_K_J_per_mol_K": 481, "strongest_harmonic_infrared_bands_[cm⁻¹,km/mol]": [[674, 301], [701, 433], [1049, 584], [1194, 109], [3147, 68]], "atoms_Å": "Nb 0.000 0.000 0.000; F -0.279 -1.778 0.461; F 0.657 -0.628 -1.639; F 1.460 1.150 0.039; F -0.189 0.376 1.834; C -2.356 2.907 0.199; C -2.735 1.564 -0.393; C -3.621 0.765 0.543; C -3.345 1.703 -1.773; O -1.510 0.814 -0.564; H -1.676 3.442 -0.466; H -1.873 2.777 1.168; H -3.251 3.515 0.338; H -3.838 -0.217 0.121; H -3.137 0.634 1.512; H -4.565 1.290 0.696; H -2.667 2.234 -2.441; H -3.559 0.722 -2.199; H -4.278 2.264 -1.708"}}, {"species": "NbF4", "name": "niobium tetrafluoride", "formula": "F4Nb", "spin": "doublet", "⟨S²⟩_in_ωB97M-V": 0.751, "starts_relaxed": {"by the learned potential": 16, "by DFT, until clearly higher": 6}, "in_PBE0-D3(BJ)": {"bonds_to_the_centre": [{"ligand": "F", "count": 4, "distances_Å": {"Nb–F": 1.856}, "bond_order": 0.85, "relaxed_force_constant_N_per_m": 442, "ligand's_intrinsic_charge_e": -0.47}], "angles_degrees": {"F–Nb–F": [100, 130]}, "centre's_charge_e": {"intrinsic": 1.89, "Bader": 2.62}, "centre's_intrinsic_spin_population": 0.93, "dipole_moment_D": 0.0, "highest_filled_level_eV": -6.53, "orbital_gap_eV": 3.97, "zero_point_energy_kJ_per_mol": 21.6, "entropy_at_298_K_J_per_mol_K": 336, "strongest_harmonic_infrared_bands_[cm⁻¹,km/mol]": [[164, 59], [657, 118], [711, 485]], "atoms_Å": "Nb 0.000 0.000 0.000; F 0.040 1.350 -1.274; F -0.853 -0.076 1.647; F 1.773 0.017 0.551; F -0.960 -1.292 -0.924"}}, {"species": "OtBu", "name": "tert-butoxyl radical", "formula": "C4H9O", "smiles": "CC(C)(C)[O]", "spin": "doublet", "⟨S²⟩_in_ωB97M-V": 0.754}], "run_times": ["search over shapes, conformers and spins, with the learned potential OrbMol-v2, 3 runs (5 to 19 atoms): 16 to 156 s each on 4 vCPUs (AMD EPYC, Intel Xeon).", "PBE0-D3(BJ) relaxations and vibrations, in the DFT code (19 atoms): 773 s on 8 vCPUs (AMD EPYC).", "single points in four functionals, with PBE0's charges and bond orders, in the DFT code (19 atoms): 199 s on 8 vCPUs (AMD EPYC).", "PBE0-D3(BJ) relaxations and vibrations, in the DFT code, 2 runs (5 to 14 atoms): 50 to 573 s each on 4 vCPUs (AMD EPYC).", "single points in four functionals, with PBE0's charges and bond orders, in the DFT code, 2 runs (5 to 14 atoms): 49 to 85 s each on 4 vCPUs (AMD EPYC).", "PBE0 single points without and with spin–orbit coupling, in the DFT code (19 atoms): 20 s on 8 vCPUs (AMD EPYC).", "CCSD(T) in a triple-zeta basis, and MP2 in a quadruple-zeta one, in the DFT code (19 atoms): 26 s on one H200.", "PBE0 single points without and with spin–orbit coupling, in the DFT code, 2 runs (5 to 14 atoms): 21 to 50 s each on 4 vCPUs (AMD EPYC).", "CCSD(T) in a triple-zeta basis, and MP2 in a quadruple-zeta one, in the DFT code (5 atoms): 115 s on 8 vCPUs (AMD EPYC).", "CCSD(T) in a triple-zeta basis, and MP2 in a quadruple-zeta one, in the DFT code (14 atoms): 158 s on 16 vCPUs (AMD EPYC).", "PBE0-D3(BJ) single points of the two unrelaxed fragments, in the DFT code (5 atoms): 13 s on 8 vCPUs (AMD EPYC)."]}